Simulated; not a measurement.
{"formula": "Ca3Ag8Zn3", "space_group": "Immm", "property": "relaxed structure and formation energy", "method": {"name": "r²SCAN", "program": "dft", "known_error": "On alloys and other crystals with few anions or none in our tests, it missed measured formation enthalpies by 0.05 eV per atom and volumes by 1.5% on average. Its competing phases and elements may have used any of our builds. Put on one zero, their energies agreed within 0.13 meV per atom in nine of ten, but about one magnetic run in fifty ended in another state."}, "notes": ["A learned potential took the relaxation's first steps, and DFT finished it. No distortion of lower symmetry was looked for, except any that an order of spins or orbitals brings, so the crystal may be unstable against one.", "The hull is built from a list of measured and predicted phases of these elements, in the same method. Most of those were relaxed by a learned potential and then loosely by DFT, which in a few left the potential's cell as it was.", "In our tests the cohesive energies of 22 transition metals missed by 0.4 eV per atom on average, and a compound carries its elements' errors in proportion.", "The states at the Fermi level are averaged over about 0.1 eV.", "A label such as Ca1 counts that element's sites, in the structure's order.", "The formation energy is relative to fcc Ca, fcc Ag and hcp Zn.", "Our list of phases has no other structure of this formula, so none was compared."], "structure": {"cell": {"a": 4.55, "b": 9.626, "c": 13.15}, "sites": [["Ca", "2a", 0, 0, 0], ["Ca", "4i", 0, 0, 0.3047], ["Ag", "8l", 0, 0.287, 0.1173], ["Ag", "8l", 0, 0.356, 0.3261], ["Zn", "2d", 0.5, 0, 0.5], ["Zn", "4h", 0, 0.2115, 0.5]], "relaxed_in": "r²SCAN", "before_relaxation": {"source": "a calculated one from the Alexandria database", "space_group": "Immm", "cell": {"a": 4.61, "b": 9.676, "c": 13.373}, "sites": [["Ca", "2a", 0, 0, 0], ["Ca", "4i", 0, 0, 0.3052], ["Ag", "8l", 0, 0.2865, 0.1174], ["Ag", "8l", 0, 0.3561, 0.3244], ["Zn", "2d", 0.5, 0, 0.5], ["Zn", "4h", 0, 0.2181, 0.5]]}}, "values": {"formation_energy_eV_per_atom": -0.195, "energy_above_hull_meV_per_atom": 40, "cohesive_energy_eV_per_atom": 2.6, "band_gap_eV": 0.0, "states_at_fermi_level_per_eV_per_atom": 0.41, "unenhanced_sommerfeld_coefficient_mJ_per_K2_per_mol_of_atoms": 0.98, "density_g_per_cm3": 6.8, "volume_Å3_per_atom": 20.57, "magnetic_order": "none", "dimensions_of_bonding": 3, "is_polar": false, "nearest_neighbours_Å": {"Ag–Zn": 2.57, "Ca–Ag": 3.16}, "neighbours": {"Ca1": "12 Ag (4 at 3.16 and 8 at 3.51 Å) and 4 Zn at 3.59 Å", "Ca2": "12 Ag at 3.17 to 3.70 Å and 4 Zn (2 at 3.28 and 2 at 3.43 Å)", "Ag1": "3 Zn (1 at 2.57 and 2 at 2.75 Å), 4 Ag (2 at 2.76, 1 at 2.82 and 1 at 3.08 Å) and 4 Ca (1 at 3.16, 2 at 3.23 and 1 at 3.70 Å)", "Ag2": "1 Zn at 2.68 Å, 4 Ag (2 at 2.76, 1 at 2.77 and 1 at 2.82 Å) and 5 Ca (2 at 3.17, 1 at 3.44 and 2 at 3.51 Å)", "Zn1": "4 Ag at 2.57 Å, 4 Zn at 3.05 Å and 4 Ca at 3.43 Å", "Zn2": "6 Ag (2 at 2.68 and 4 at 2.75 Å), 2 Zn at 3.05 Å and 4 Ca (2 at 3.28 and 2 at 3.59 Å)"}, "lowest_mixture_of_other_formulas": [{"formula": "Ca2Ag7", "space_group": "Cmcm", "share_of_atoms": 0.429, "formation_energy_eV_per_atom": -0.218, "structure_is_from": "the Materials Project"}, {"formula": "CaAg2Zn3", "space_group": "P6/mmm", "share_of_atoms": 0.429, "formation_energy_eV_per_atom": -0.238, "structure_is_from": "Alexandria"}, {"formula": "CaAg2", "space_group": "Imma", "share_of_atoms": 0.143, "formation_energy_eV_per_atom": -0.28, "structure_is_from": "the Materials Project"}], "energy_above_that_mixture_meV_per_atom": 40}, "notes_on_the_results": {"notes": ["No lower state came from starting with parallel spins."]}, "run_times": {"relaxation_and_ground_state": ["The learned potential PET-MAD, first guess at the structure, which DFT may not use (14 atoms): 16 s on 4 vCPUs (AMD EPYC).", "r²SCAN single point, 2 runs (14 atoms): 15 s (135 k-points, light settings) and 26 s (45 k-points, spin-polarised) on 4 vCPUs (Intel Xeon).", "r²SCAN single point, 3 runs (14 atoms): from 11 s (324 k-points) to 18 s (135 k-points, spin-polarised, light settings) on 16 vCPUs (Intel Xeon), summing to 43 s.", "r²SCAN relaxation, 2 runs (14 atoms, 5 steps): 12 s (135 k-points) and 22 s (324 k-points) on 16 vCPUs (AMD EPYC).", "r²SCAN single point with band energies (14 atoms, 160 k-points, bands at 148 k-points): 33 s on 16 vCPUs (Intel Xeon).", "Together these used 33 vCPU-minutes."]}}